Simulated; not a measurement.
{"material": "amorphous SiO₂/largely crystalline HfO₂ with an oxide layer of 50% Ga and 50% Ti", "family": "dipole layers between amorphous silica and largely crystalline hafnia", "design": {"dopant": "Ga", "codopant": "Ti", "share": 50}, "added_cations_1e14_per_cm2": {"Ga": 3.63, "Ti": 3.63}, "method": "Learned potentials made this structure. NEP89 quenched the two films, and PET-MAD relaxed them, and then, with every mass set to 25 u, melted the middle of the stack at 5000 K, held it at 3200 K for 4.5 ps, cooled it to 1400 K in 9 ps and then to 100 K, and relaxed it. r²SCAN at 500 eV (PAW, Γ point, dipole correction) then relaxed it for up to 12 steps, towards 0.12 eV/Å. Atoms tagged 0 stayed where the potentials put them, and those tagged 2 moved as one body. The undoped stacks' and crystalline oxides' values were calculated beforehand in the DFT code, with the same PAW files. A threshold shift is the vacuum step of a blank, which is the same stack with a layer of HfO₂, less this stack's.", "check_against_measurements": "This method missed its check: for six elements, differences between mean shifts were 0.32 V off, where 0.25 was allowed and predicting no change gives 0.44. That supports a large change's direction, and not its size. The other quantities are unchecked. No measured shift was compared for Ga. Measured with Ti alone, in other stacks: about +0.25 V for 1 nm of its oxide (Maeng et al., Applied Physics Letters 96, 082905, 2010).", "limits": "There is no silicon channel, gate metal or fixed charge, and the layer was put at the interface by hand. The potentials have no explicit long-range electrostatics. PET-MAD's energies favour large dipoles more than r²SCAN's do, so it probably exaggerates differences between layers. The slab's free faces can set its gap. The melt's height is fixed by an assumed volume for each oxide, which the added thickness mostly repeats.", "note": "This is one small glass. Its step scatters from glass to glass by 0.6 to 1.2 V, depending on the layer, so only the mean of many is a prediction. A state's shares are as the DFT code divides it among the atoms, and another division would give other shares.", "zero_of_the_shifts": "The blank only adds HfO₂ to HfO₂, which should shift nothing, yet its vacuum step lies 0.26 ± 0.05 V from that of the stack with no layer, for an unknown cause. So the zero of these shifts is unsure by about that much, and those from the blank were mostly more negative than the measured ones.", "threshold_shift_of_all_cells_V": {"mean": 0.102, "standard_error": 0.063, "cells": 127, "mean_from_the_stack_with_no_layer": 0.364}, "r2SCAN": {"vacuum_step_hafnia_less_silica_eV": -2.327, "slab_gap_eV": 2.885, "highest_filled_state_shares": {"O": 0.96, "Si": 0.03, "Hf": 0.0, "Ga": 0.01, "Ti": 0.0}, "lowest_empty_state_shares": {"O": 0.21, "Si": 0.0, "Hf": 0.03, "Ga": 0.01, "Ti": 0.75}, "threshold_shift_V": 1.593, "largest_force_left_eV_per_angstrom": 0.082, "dopants": {"Ga": {"effective_coordination_number": 4.14, "oxygen_bond_angstrom": 1.871, "share_of_its_oxygens_on_Si": 0.41, "share_of_its_oxygens_on_Hf": 0.47}, "Ti": {"effective_coordination_number": 3.95, "oxygen_bond_angstrom": 1.833, "share_of_its_oxygens_on_Si": 0.23, "share_of_its_oxygens_on_Hf": 0.46}}, "Si_O_Si_bridges": 43, "oxygens_on_one_Si": 10, "O_O_bonds": 0}, "structure_from_the_learned_potentials": {"cell_angstrom": [10.5, 10.5, 29.0], "elements": "O O Si O O O O O O O Si O O O Si Si O O Si Si O O Si Si O O Si O Si Si O Si Si Si Si Si O Si Si O Si O Si O O O O O Si O O O O O O Si O O O O O O O Si O O Si O O O O O O Hf Hf Hf O O O Hf O O O O O Hf O O O Hf Hf Hf O O O Hf O O O O O Hf O O O O O O O Hf O O O O Hf O Hf O O Hf Hf O O O Hf O O O O O Hf O Hf Hf Hf Hf O Hf O O O Hf O Hf O O Ga O O O O O O Ti O Ti Ti O Ga O Ti O Ga Ga O O", "tags": "1010001011010010111101101000001110001111111110101111000010000010000101112211222121112211111212222121121221212212111112122111222222211112111222211111111111111111111111", "positions_angstrom": [[8.578, 8.647, 10.246], [10.096, 2.97, 6.232], [1.377, 9.941, 11.394], [10.276, 7.886, 8.355], [8.275, 9.634, 7.712], [0.673, 5.413, 7.474], [7.844, 1.772, 10.196], [6.567, 9.819, 5.567], [1.154, 6.372, 9.932], [6.187, 1.653, 12.418], [7.968, 6.648, 6.581], [4.726, 7.59, 16.229], [10.433, 0.871, 7.776], [6.603, 4.826, 8.573], [4.888, 6.695, 11.887], [10.237, 1.318, 6.222], [2.989, 2.35, 11.24], [8.029, 4.316, 10.622], [6.968, 0.828, 11.241], [2.226, 5.449, 10.732], [8.426, 7.992, 5.725], [4.136, 3.038, 13.669], [5.5, 3.118, 12.667], [3.906, 7.888, 8.131], [3.465, 6.383, 11.199], [9.047, 0.356, 5.597], [1.273, 0.52, 8.607], [5.052, 3.951, 6.751], [8.095, 9.594, 6.099], [8.754, 8.41, 8.664], [6.642, 3.9, 13.545], [4.49, 9.348, 10.928], [3.047, 2.792, 9.7], [2.573, 0.771, 6.068], [4.541, 2.48, 7.202], [5.128, 10.182, 6.232], [1.064, 0.788, 12.254], [0.634, 1.023, 13.816], [8.976, 8.966, 11.791], [8.599, 7.92, 12.949], [6.525, 4.775, 10.263], [5.093, 8.306, 12.013], [2.852, 3.039, 14.727], [2.769, 4.387, 9.604], [1.568, 4.716, 11.996], [2.347, 10.496, 7.503], [5.689, 10.445, 10.639], [4.578, 6.407, 7.982], [8.966, 3.088, 10.089], [6.11, 6.21, 10.91], [5.468, 3.804, 11.158], [10.166, 2.724, 11.067], [7.896, 7.128, 8.15], [5.435, 1.147, 6.914], [3.135, 2.264, 6.406], [9.962, 4.317, 7.194], [8.055, 10.343, 12.071], [4.354, 2.448, 8.809], [2.32, 7.533, 7.892], [6.473, 6.124, 6.224], [8.878, 5.3, 6.471], [1.109, 0.936, 5.387], [4.154, 8.586, 9.554], [0.96, 6.769, 8.367], [9.624, 3.639, 8.641], [4.681, 8.892, 7.117], [5.628, 5.337, 7.374], [1.79, 1.984, 9.054], [3.78, 10.468, 5.308], [0.128, 9.025, 11.92], [9.561, 1.326, 13.892], [1.038, 10.04, 9.824], [5.929, 5.758, 21.681], [7.184, 2.256, 23.263], [8.764, 0.625, 18.236], [6.071, 2.229, 19.544], [8.652, 5.76, 21.868], [5.93, 2.256, 21.681], [5.892, 0.507, 23.638], [8.673, 7.607, 18.253], [5.89, 7.513, 23.637], [2.033, 9.654, 17.443], [4.861, 0.54, 20.073], [8.46, 4.007, 16.117], [0.637, 4.008, 23.629], [9.769, 7.508, 22.156], [4.465, 2.442, 18.16], [7.073, 9.354, 14.954], [2.123, 3.871, 19.527], [3.751, 7.392, 18.246], [3.488, 0.759, 17.417], [7.186, 9.255, 23.263], [7.367, 0.455, 19.729], [3.405, 2.259, 21.877], [5.933, 9.253, 21.679], [9.767, 4.008, 22.155], [0.638, 0.508, 23.63], [7.854, 5.816, 18.106], [8.654, 9.257, 21.869], [4.876, 4.029, 20.11], [7.348, 3.938, 19.69], [4.516, 7.511, 22.167], [10.118, 0.509, 19.997], [8.334, 7.506, 23.686], [3.079, 4.008, 23.689], [4.737, 7.545, 20.017], [5.891, 4.011, 23.638], [2.147, 0.832, 19.229], [8.332, 4.008, 23.681], [1.929, 9.257, 23.263], [10.071, 4.095, 19.976], [0.637, 7.508, 23.63], [1.462, 7.331, 15.98], [10.081, 2.24, 18.067], [8.763, 3.939, 18.108], [2.887, 1.975, 15.976], [0.837, 2.337, 19.633], [0.68, 5.752, 21.673], [7.243, 9.229, 17.746], [1.93, 5.756, 23.261], [7.186, 5.758, 23.262], [9.968, 7.203, 19.82], [9.123, 0.17, 16.235], [7.484, 2.199, 17.948], [9.768, 0.509, 22.157], [3.402, 9.261, 21.877], [3.078, 0.509, 23.692], [3.403, 5.76, 21.875], [0.677, 2.256, 21.675], [8.334, 0.507, 23.684], [4.518, 0.509, 22.168], [0.036, 5.291, 17.665], [0.513, 9.023, 16.194], [1.136, 9.535, 19.445], [6.067, 9.369, 19.619], [4.519, 4.011, 22.166], [7.006, 6.435, 15.103], [6.376, 5.728, 19.641], [2.031, 7.673, 19.397], [0.679, 9.253, 21.675], [8.65, 2.257, 21.869], [1.931, 2.258, 23.261], [3.077, 7.508, 23.69], [0.942, 5.726, 19.472], [1.048, 10.285, 14.742], [6.976, 1.72, 15.238], [1.31, 2.919, 11.835], [2.571, 5.652, 17.926], [4.641, 9.309, 18.122], [5.416, 4.401, 15.92], [7.277, 7.642, 19.756], [9.257, 7.84, 16.147], [10.094, 9.267, 18.158], [6.945, 3.573, 15.31], [4.827, 6.122, 13.41], [8.135, 0.521, 14.759], [5.305, 6.061, 15.157], [1.489, 2.472, 13.883], [3.761, 4.177, 18.594], [4.841, 0.114, 16.049], [5.779, 9.191, 16.369], [2.983, 9.722, 11.53], [1.432, 5.567, 16.382], [8.127, 7.782, 14.673], [4.97, 5.723, 18.227], [2.443, 4.505, 15.295]]}, "structure_after_r2SCAN": {"cell_angstrom": [10.5, 10.5, 29.0], "elements": "O O Si O O O O O O O Si O O O Si Si O O Si Si O O Si Si O O Si O Si Si O Si Si Si Si Si O Si Si O Si O Si O O O O O Si O O O O O O Si O O O O O O O Si O O Si O O O O O O Hf Hf Hf O O O Hf O O O O O Hf O O O Hf Hf Hf O O O Hf O O O O O Hf O O O O O O O Hf O O O O Hf O Hf O O Hf Hf O O O Hf O O O O O Hf O Hf Hf Hf Hf O Hf O O O Hf O Hf O O Ga O O O O O O Ti O Ti Ti O Ga O Ti O Ga Ga O O", "tags": "1010001011010010111101101000001110001111111110101111000010000010000101112211222121112211111212222121121221212212111112122111222222211112111222211111111111111111111111", "positions_angstrom": [[8.637, 8.728, 10.227], [10.096, 2.97, 6.232], [1.49, 9.993, 11.346], [10.276, 7.886, 8.355], [8.275, 9.634, 7.712], [0.673, 5.413, 7.474], [7.965, 1.773, 10.182], [6.567, 9.819, 5.567], [1.191, 6.43, 9.939], [6.366, 1.683, 12.385], [7.968, 6.648, 6.581], [5.026, 7.793, 15.988], [10.433, 0.871, 7.776], [6.603, 4.826, 8.573], [4.99, 6.731, 11.842], [10.237, 1.318, 6.222], [3.068, 2.482, 11.234], [8.096, 4.355, 10.608], [7.104, 0.828, 11.216], [2.293, 5.517, 10.701], [8.426, 7.992, 5.725], [4.39, 3.081, 13.574], [5.712, 3.164, 12.582], [3.906, 7.888, 8.131], [3.572, 6.404, 11.152], [9.047, 0.356, 5.597], [1.273, 0.52, 8.607], [5.052, 3.951, 6.751], [8.095, 9.594, 6.099], [8.754, 8.41, 8.664], [6.891, 3.99, 13.372], [4.589, 9.378, 10.894], [3.056, 2.83, 9.678], [2.573, 0.771, 6.068], [4.541, 2.48, 7.202], [5.128, 10.182, 6.232], [1.2, 0.899, 12.1], [0.87, 1.172, 13.664], [9.112, 8.996, 11.746], [8.726, 7.848, 12.784], [6.602, 4.814, 10.231], [5.167, 8.338, 11.989], [3.107, 3.13, 14.585], [2.752, 4.425, 9.558], [1.654, 4.833, 11.996], [2.347, 10.496, 7.503], [5.826, 10.445, 10.627], [4.578, 6.407, 7.982], [9.025, 3.122, 10.093], [6.209, 6.253, 10.872], [5.564, 3.823, 11.088], [10.23, 2.832, 11.082], [7.896, 7.128, 8.15], [5.435, 1.147, 6.914], [3.135, 2.264, 6.406], [9.962, 4.317, 7.194], [8.215, 10.385, 12.092], [4.354, 2.448, 8.809], [2.32, 7.533, 7.892], [6.473, 6.124, 6.224], [8.878, 5.3, 6.471], [1.109, 0.936, 5.387], [4.215, 8.598, 9.542], [0.96, 6.769, 8.367], [9.624, 3.639, 8.641], [4.681, 8.892, 7.117], [5.628, 5.337, 7.374], [1.796, 1.967, 9.106], [3.78, 10.468, 5.308], [0.25, 9.106, 11.952], [9.811, 1.512, 13.733], [1.088, 9.992, 9.792], [6.502, 6.001, 21.38], [7.757, 2.499, 22.961], [9.273, 0.895, 17.926], [6.588, 2.462, 19.233], [9.226, 6.003, 21.566], [6.503, 2.499, 21.379], [6.465, 0.75, 23.336], [9.12, 7.849, 18.02], [6.464, 7.756, 23.336], [2.472, 9.771, 17.194], [5.388, 0.778, 19.778], [8.862, 4.227, 15.832], [1.21, 4.251, 23.328], [10.342, 7.751, 21.854], [4.959, 2.625, 17.879], [7.42, 9.436, 14.731], [2.65, 4.08, 19.172], [4.197, 7.63, 17.994], [3.939, 0.915, 17.213], [7.76, 9.498, 22.961], [7.876, 0.66, 19.383], [3.978, 2.502, 21.575], [6.506, 9.496, 21.378], [10.34, 4.251, 21.853], [1.211, 0.75, 23.328], [8.328, 6.061, 17.831], [9.227, 9.5, 21.567], [5.39, 4.272, 19.79], [7.859, 4.178, 19.392], [5.09, 7.754, 21.866], [10.635, 0.759, 19.703], [8.907, 7.749, 23.384], [3.652, 4.251, 23.388], [5.27, 7.756, 19.722], [6.464, 4.253, 23.336], [2.631, 1.018, 18.962], [8.905, 4.251, 23.38], [2.502, 9.5, 22.961], [10.612, 4.317, 19.699], [1.21, 7.751, 23.328], [1.848, 7.504, 15.615], [10.58, 2.489, 17.755], [9.243, 4.189, 17.788], [3.158, 2.11, 15.859], [1.35, 2.569, 19.324], [1.253, 5.995, 21.372], [7.594, 9.32, 17.46], [2.504, 5.999, 22.96], [7.759, 6.001, 22.961], [10.5, 7.462, 19.547], [9.431, 0.319, 15.985], [7.969, 2.447, 17.65], [10.341, 0.752, 21.855], [3.975, 9.504, 21.575], [3.651, 0.752, 23.39], [3.976, 6.003, 21.574], [1.25, 2.499, 21.373], [8.907, 0.75, 23.383], [5.091, 0.752, 21.867], [0.485, 5.519, 17.404], [0.919, 9.155, 15.948], [1.59, 9.728, 19.159], [6.555, 9.583, 19.31], [5.092, 4.254, 21.864], [7.268, 6.526, 14.989], [6.868, 5.967, 19.333], [2.527, 7.874, 19.171], [1.252, 9.496, 21.373], [9.223, 2.5, 21.567], [2.504, 2.501, 22.96], [3.65, 7.751, 23.389], [1.448, 5.948, 19.181], [1.366, 10.442, 14.539], [7.302, 1.86, 15.071], [1.385, 3.06, 11.768], [3.034, 5.903, 17.614], [5.047, 9.549, 17.882], [5.759, 4.454, 15.791], [7.794, 7.868, 19.546], [9.649, 7.988, 15.924], [10.524, 9.498, 17.885], [7.306, 3.708, 15.115], [5.01, 6.148, 13.363], [8.401, 0.638, 14.51], [5.575, 6.142, 15.081], [1.722, 2.591, 13.778], [4.287, 4.389, 18.24], [5.201, 0.282, 15.752], [6.118, 9.349, 16.099], [3.095, 9.793, 11.49], [1.84, 5.776, 16.102], [8.448, 7.824, 14.538], [5.451, 5.967, 17.902], [2.79, 4.624, 15.1]]}, "run_times": ["melt and quench of 2 cells with the learned potential PET-MAD, 64 runs (166 atoms): 3,446 to 5,649 s each on 4 vCPUs (AMD EPYC).", "r²SCAN relaxation, 128 runs (166 atoms): 92 to 744 s each on 16 vCPUs (AMD EPYC, Intel Xeon).", "HSE06 single point, 4 runs (166 atoms): 446 to 1,304 s each on 16 vCPUs (AMD EPYC, Intel Xeon)."]}